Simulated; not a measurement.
{"formula": "WRh5Pt6", "space_group": "Immm", "property": "plasma frequency and Fermi velocity", "method": {"name": "r²SCAN", "program": "The DFT code and BoltzTraP2 26.3.1", "known_error": "In our tests on 28 metals, its plasma frequencies missed the measured ones by 13% in the median and were mostly too high, most of all in the magnets Fe and FeSn, at 1.7 and 2.6 times the measured."}, "notes": ["BoltzTraP2 interpolated the bands from 11197 irreducible k-points. The sums over the Fermi surface are at 300 K, without spin–orbit coupling. The plasma frequency is Drude's, unscreened. All electrons are taken to have one mean free path λ, which isn't calculated. Correlations that make electrons heavier are left out."], "values": {"plasma_frequency_eV": 4.32, "rms_fermi_velocity_1e5_m_per_s": 2.99, "resistivity_times_mean_free_path_1e-16_ohm_m2": 8.79, "lowest_plasma_frequency_eV": 3.95, "highest_plasma_frequency_eV": 4.81, "resistivity_times_mean_free_path_along_best_axis_1e-16_ohm_m2": 7.19, "resistivity_times_mean_free_path_along_worst_axis_1e-16_ohm_m2": 10.7}, "structure": {"cell": {"a": 3.866, "b": 7.812, "c": 11.622}, "sites": [["W", "2a", 0, 0, 0], ["Rh", "2d", 0.5, 0, 0.5], ["Rh", "4i", 0, 0, 0.3393], ["Rh", "4j", 0.5, 0, 0.1607], ["Pt", "4h", 0, 0.255, 0.5], ["Pt", "8l", 0, 0.2473, 0.167]], "relaxed_in": "r²SCAN", "starting_structure": "a calculated one from the Alexandria database"}, "ground_state": {"method": "r²SCAN", "program": "dft", "energy_above_hull_meV_per_atom": 41, "magnetic_order": "none"}, "notes_on_the_results": {"notes": ["The plasma frequency is 4.81 eV along b, 4.16 along a and 3.95 along c, with a root mean square of 4.32. On their own k-mesh, these sums have 1.17 states per eV and atom at the Fermi level.", "The resistivity times λ is 7.19 × 10⁻¹⁶ Ω m² along b, 9.15 along a and 10.7 along c, with a harmonic mean of 8.79."]}, "run_times": {"this_property": ["r²SCAN single point with band energies, 28 runs (12 atoms, 288 k-points): from 11 s (bands at 76 k-points) to 85 s (bands at 861 k-points) on 16 vCPUs, summing to 16 min.", "BoltzTraP2, band interpolation and Boltzmann transport, 4 runs (12 atoms): from 5 s (11 bands, 76 irreducible k-points) to 11 s (12 bands, 1,319 irreducible k-points) on 4 vCPUs (Intel Xeon), summing to 28 s.", "BoltzTraP2, band interpolation and Boltzmann transport, 2 runs (12 atoms, 12 bands): 50 s (3,789 irreducible k-points) and 7.5 min (11,197 irreducible k-points) on 32 vCPUs (Intel Xeon).", "Together these used 8.6 vCPU-hours."]}}